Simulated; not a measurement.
{"formula": "Pd4Pt2Bi", "space_group": "C2/m", "property": "Bader charges", "method": {"name": "r²SCAN, with Bader's analysis of the density", "program": "our DFT code", "known_error": "In our tests on over 100 crystals, our DFT code's and VASP's mean charges of an element differed by 0.01 e in the median, and by about 0.3 e at most, in perchlorates, where our DFT code's match a calculation with all the electrons."}, "notes": ["Sites are numbered by element in the order of the structure's list, and are given only where an element's atoms differ by 0.05 e or more.", "A Bader charge is not an oxidation state: in a salt it's usually smaller, and in an alloy it also counts how the atoms share the space.", "Our own script averages the atoms' charges, and gives any maximum of the density on a bond between two like atoms of a non-metal or metalloid to those atoms.", "Electrons between the atoms, as in an electride, count as an atom's unless the density has a maximum there.", "The values leave out spin–orbit coupling."], "structure": {"cell": {"a": 8.752, "b": 4.06, "c": 6.465, "beta": 98.18}, "sites": [["Pd", "4i", 0.286, 0, 0.8512], ["Pd", "4i", 0.428, 0, 0.2954], ["Pt", "4i", 0.1442, 0, 0.4366], ["Bi", "2a", 0, 0, 0]], "relaxed_in": "r²SCAN", "starting_structure": "a calculated one from the Alexandria database"}, "values": {"mean_charges_e": {"Pd": -0.07, "Pt": -0.23, "Bi": 0.76}, "charges_of_unlike_sites_e": {"Pd1": -0.11, "Pd2": -0.03}, "mean_basin_volumes_Å3": {"Pd": 15.4, "Pt": 17.2, "Bi": 17.9}}, "ground_state": {"method": "r²SCAN", "program": "our DFT code", "energy_above_hull_meV_per_atom": 16, "magnetic_order": "none"}, "run_times": {"this_property": ["Our DFT code, r²SCAN single point with Bader charges (7 atoms, 784 k-points): 55 s on 4 vCPUs (Intel Xeon)."]}}